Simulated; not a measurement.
{"series": "O between two crystals of VSi2(0001)", "what_changes": "its amount", "about": "These values are gathered from the members' own records, and the series may have further members that aren't given here. A pair of members is compared in the methods that have both. The methods disagree on it if two put it in opposite orders, each by more than any stated margin, and it's otherwise too close to tell if one is within that margin. Signs are counted likewise. A percentage is null where the mean size is within the margin. Agreement between methods doesn't show that they're right.", "quantities": [{"quantity": "the specific resistance at 300 K, in fΩ m²", "methods_and_checks": ["Landauer transmission at zero bias between perfect leads, by plane-wave DFT, with every method on one structure. The value is 1/G − (1/G₁ + 1/G₂)/2, where G₁ and G₂ are the ballistic conductances of the two leads alone. A join with foreign atoms is in the lowest form that was found with the conductors' faces free to rearrange, and not as a process would leave it. Leads of one conductor are aligned or twinned, so their clean join has no ordinary grain boundary and little or no resistance, whereas two conductors' has its own. Its values can differ twofold between nearly tied forms, or between repeats. This method missed its lab check. On sharp joins of 27 pairs of elemental metals, the main method differed from the resistances measured in cold, mostly sputtered multilayers by a factor of 1.8 on average, with 16 too high, and several off by over threefold. A magnet counted by a quarter of the sum of its two spins' resistances. Without the 4 pairs that mix most in those samples the mean factor was 1.6. Where two pairs' measurements differ by over 75%, it ordered them rightly 83% of the time. Through a layer of h-BN it was many orders of magnitude under the one measurement, whose transferred sheet may not have been in clean contact. We found no usable measurement for a conducting liner, a residue or a compound's join."], "members": [{"member": "about 3 O atoms per nm²", "note": "It has 2.8 per nm². From the bottom up, the repeat's layers of atoms around the O are 8 Si + 4 V / 8 Si + 4 V / 1 O / 8 Si + 4 V + 1 O (over 0.7 Å) / 8 Si + 4 V, with 2.1, 0.6, 1.6 and 2.2 Å between their mean heights. The plane there that the fewest bonds between the leads' atoms cross has 80% as many as in the lower crystal, counting a bond as fading from 2.56 to 2.86 Å. These resistances are without spin. Other forms, in r²SCAN: 1.65 (0.02 J/m² higher) and 1.75 (0.11 J/m² higher).", "r²SCAN": 1.79, "PBEsol": 1.77, "LAK": 1.78}, {"member": "about 7.5 O atoms per nm²", "note": "It has 7.0 per nm². From the bottom up, the repeat's layers of atoms around the O are 8 Si + 4 V / 8 Si + 4 V / 6 Si + 5 O + 3 V (over 1.4 Å) / 8 Si + 4 V / 8 Si + 4 V, with 2.1, 2.2, 2.4 and 2.1 Å between their mean heights. The plane there that the fewest bonds between the leads' atoms cross has 46% as many as in the lower crystal, counting a bond as fading from 2.56 to 2.86 Å. r²SCAN's resistance is with spin, and with moments of up to 1.4 μB at or near the join and 0.2 μB deep inside a lead. Without spin the same structure has 3.19 fΩ m² (12% less). PBEsol and LDA kept moments too, so the value without spin needn't be the truer one. In PBEsol and LDA: some or all of the moments that the run started with faded. The largest moment between the leads is 1.4 μB in r²SCAN, 0.7 μB in PBEsol and 0.3 μB in LDA. Other forms, in r²SCAN: 5.91 (0.18 J/m² higher).", "r²SCAN": 3.64, "PBEsol": 3.16, "LDA": 3.01}], "agreement": {"margin": 0.02, "all methods": {"on_each_member's_sign": {"agree": 2, "disagree": 0}, "on_each_pair's_order": {"agree": 1, "disagree": 0}}, "PBEsol against r²SCAN": {"on_each_member's_sign": {"agree": 2, "disagree": 0}, "on_each_pair's_order": {"agree": 1, "disagree": 0}, "mean_difference": -0.25, "mean_absolute_difference_as_percent_of_the_mean_size": 9.2, "mean_absolute_difference_in_changes_between_members_as_percent_of_their_mean_size": 24.9}}}, {"quantity": "the least work of separation that was found, with the foreign atoms free to take either face, in J/m²", "methods_and_checks": ["Plane-wave DFT, at 0 K, with the other methods as single points. A join with foreign atoms is in the lowest form that was found with the conductors' faces free to rearrange, and not as a process would leave it. Leads of one conductor are aligned or twinned, so their clean join has no ordinary grain boundary and little or no resistance, whereas two conductors' has its own. Its values can differ twofold between nearly tied forms, or between repeats. The work of separation is the least that was found for a cut at the join, with the foreign atoms free to take any place on either face, so a fast crack may need more. The leads' atoms only relax after each such move, though that can rebuild a face. None comes from or goes to the bulk on parting, so the faces keep any vacancies of the join. Works of adhesion missed our lab check, on 12 similar pairs, nearly all with Cu. Clean cells at 0 K differed from the measurements, most of which were made hot, by 99% of their size on average (10 too high)."], "members": [{"member": "about 3 O atoms per nm²", "note": "It has 2.8 per nm². From the bottom up, the repeat's layers of atoms around the O are 8 Si + 4 V / 8 Si + 4 V / 1 O / 8 Si + 4 V + 1 O (over 0.7 Å) / 8 Si + 4 V, with 2.1, 0.6, 1.6 and 2.2 Å between their mean heights. The plane there that the fewest bonds between the leads' atoms cross has 80% as many as in the lower crystal, counting a bond as fading from 2.56 to 2.86 Å. ", "r²SCAN": 2.77, "PBEsol": 3.28, "RPBE": 2.4}, {"member": "about 7.5 O atoms per nm²", "note": "It has 7.0 per nm². From the bottom up, the repeat's layers of atoms around the O are 8 Si + 4 V / 8 Si + 4 V / 6 Si + 5 O + 3 V (over 1.4 Å) / 8 Si + 4 V / 8 Si + 4 V, with 2.1, 2.2, 2.4 and 2.1 Å between their mean heights. The plane there that the fewest bonds between the leads' atoms cross has 46% as many as in the lower crystal, counting a bond as fading from 2.56 to 2.86 Å. On parting, 3 Si of the leads moved by over 1 Å (up to 1.8), and the work includes whatever that rebuilding gains.", "r²SCAN": 1.84, "PBEsol": 2.3, "RPBE": 1.35}], "agreement": {"margin": 0.05, "all methods": {"on_each_member's_sign": {"agree": 2, "disagree": 0}, "on_each_pair's_order": {"agree": 1, "disagree": 0}}, "PBEsol against r²SCAN": {"on_each_member's_sign": {"agree": 2, "disagree": 0}, "on_each_pair's_order": {"agree": 1, "disagree": 0}, "mean_difference": 0.485, "mean_absolute_difference_as_percent_of_the_mean_size": 21.0, "mean_absolute_difference_in_changes_between_members_as_percent_of_their_mean_size": 5.4}, "RPBE against r²SCAN": {"on_each_member's_sign": {"agree": 2, "disagree": 0}, "on_each_pair's_order": {"agree": 1, "disagree": 0}, "mean_difference": -0.43, "mean_absolute_difference_as_percent_of_the_mean_size": 18.7, "mean_absolute_difference_in_changes_between_members_as_percent_of_their_mean_size": 12.9}}}]}